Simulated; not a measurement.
{"formula": "Ca2MgIr4Ga3", "space_group": "P-4m2", "property": "Mössbauer parameters", "of": {"nucleus": "193Ir"}, "method": {"name": "r²SCAN", "program": "dft", "known_error": "These runs use's own PAW data, which differ from the ground state's."}, "notes": ["Spin–orbit coupling is left out, which can move the gradients at and beside Ir. In our tests it moved some heavy elements' by next to nothing, and Bi's in Bi₂Se₃ by over half."], "values": {"sites": {"Ir1": {"isomer_shift_mm_per_s": -0.23, "quadrupole_splitting_mm_per_s": 3.48, "Vzz_1e21_V_per_m2": 22.5, "asymmetry": 0, "Vzz_axis": "along c"}, "Ir2": {"isomer_shift_mm_per_s": -0.18, "quadrupole_splitting_mm_per_s": 3.51, "Vzz_1e21_V_per_m2": 22.8, "asymmetry": 0, "Vzz_axis": "along c"}, "Ir3": {"isomer_shift_mm_per_s": 1.31, "quadrupole_splitting_mm_per_s": -1.9, "Vzz_1e21_V_per_m2": -11.9, "asymmetry": 0.47, "Vzz_axis": "along c (towards a neighbouring Ga)"}}, "mean_isomer_shift_mm_per_s": 0.55}, "structure": {"cell": {"a": 4.188, "c": 10.469}, "sites": [["Ca", "2g", 0, 0.5, 0.2608], ["Mg", "1a", 0, 0, 0], ["Ir", "1c", 0.5, 0.5, 0.5], ["Ir", "1d", 0, 0, 0.5], ["Ir", "2g", 0, 0.5, 0.861], ["Ga", "1b", 0.5, 0.5, 0], ["Ga", "2g", 0, 0.5, 0.6267]], "relaxed_in": "r²SCAN", "starting_structure": "a calculated one from the Alexandria database"}, "ground_state": {"method": "r²SCAN", "program": "dft", "energy_above_hull_meV_per_atom": 30, "magnetic_order": "none"}, "notes_on_the_results": {"notes": ["The parameters are for atoms at rest. Velocities are for the γ ray of 73 keV. The splitting has the sign of eQVzz, for the ground level's tabulated quadrupole moment Q of +751 mb (Stone, IAEA, INDC(NDS)-0833, 2021). A site's number counts its element's sites in the structure's order.", "By Löwdin's projections in the DFT code, Ir1's d orbitals hold 8.17 electrons, and dxy + dx²−y² − (dxz + dyz)/2 − dz² is −0.17, with z along the axis of Vzz; Ir2's d orbitals hold 8.16 electrons, and dxy + dx²−y² − (dxz + dyz)/2 − dz² is −0.17, with z along the axis of Vzz; Ir3's d orbitals hold 8.45 electrons, and dxy + dx²−y² − (dxz + dyz)/2 − dz² is +0.10, with z along the axis of Vzz. These counts move charge from anions to cations, so they compare only between sites with like neighbours, and to about 0.03 electron. A positive imbalance makes Vzz more positive, but uneven p orbitals, which aren't counted, often outweigh it.", "The isomer shift is against Ir metal, from the density at the nucleus by a straight line that is fitted to the measured shifts of 7 sites. So few sites make the known error itself unsure, and five of them are complex ions, which we calculated in salts of our own choice."]}, "run_times": {"this_property": ["r²SCAN single point with electric field gradients (10 atoms, 2,250 k-points): 3.9 min on 4 vCPUs (Intel Xeon).", "r²SCAN single point with electric field gradients on a coarser k-mesh as a check (10 atoms, 968 k-points): 70 s on 4 vCPUs (Intel Xeon).", "r²SCAN single point (10 atoms, 486 k-points): 1.8 min on 4 vCPUs (Intel Xeon).", "Together these used 27 vCPU-minutes."]}}